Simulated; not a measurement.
{"formula": "Ce10S19", "space_group": "P4_2/n", "property": "relaxed structure and formation energy", "method": {"name": "r²SCAN", "program": "dft", "known_error": "On compounds other than oxides and halides in our tests, it missed measured formation enthalpies by 0.06 eV per atom and volumes by 1.6% on average. Its competing phases and elements may have used any of our builds. Put on one zero, their energies agreed within 0.13 meV per atom in nine of ten, but about one magnetic run in fifty ended in another state."}, "notes": ["DFT took every step of the relaxation. No distortion of lower symmetry was looked for, except any that an order of spins or orbitals brings, so the crystal may be unstable against one.", "The hull is built from a list of measured and predicted phases of these elements, in the same method. Most of those were relaxed by a learned potential and then loosely by DFT, which in a few left the potential's cell as it was.", "A label such as Ce1 counts that element's sites, in the structure's order.", "The formation energy is relative to fcc Ce and orthorhombic S₈.", "Our list of phases has no other structure of this formula, so none was compared.", "r²SCAN leaves the 4f electron of trivalent Ce at the Fermi level, which can make an insulator a metal. A partly filled 4f shell has several states in r²SCAN, and a calculation can end in one that is up to 0.1 eV per atom above the lowest.", "r²SCAN can give a metal moments that are too large, or that the real one lacks, and can choose the wrong order.", "The moment on Ce is the spin alone, without the orbital moment, which opposes the spin and is usually larger."], "caution": "Some of these results are doubtful; see the notes after them.", "values": {"formation_energy_eV_per_atom": -2.125, "energy_above_hull_meV_per_atom": 9, "cohesive_energy_eV_per_atom": 5.43, "band_gap_eV": 0.0, "states_at_fermi_level_per_eV_per_atom": 0.05, "unenhanced_sommerfeld_coefficient_mJ_per_K2_per_mol_of_atoms": 0.11, "density_g_per_cm3": 5.03, "volume_Å3_per_atom": 22.88, "magnetic_order": "ferromagnetic", "kind_of_order_is_decided_in_this_method": false, "net_moment_μB_per_formula_unit": 10.0, "dimensions_of_bonding": 3, "is_polar": false, "nearest_neighbours_Å": {"S–S": 2.13, "Ce–S": 2.87}, "neighbours": {"Ce1": "9 S at 2.91 to 3.01 Å", "Ce2": "9 S at 2.93 to 3.22 Å", "Ce3": "8 S at 2.87 to 3.15 Å and 4 Ce (1 at 3.98, 1 at 4.00 and 2 at 4.05 Å)", "S1": "4 Ce at 2.93 Å", "S2, S4 and S5": "5 Ce at 2.87 to 3.02 Å", "S3 and S6": "1 S at 2.13 Å and 4 Ce at 2.90 to 3.22 Å"}, "lowest_mixture_of_other_formulas": [{"formula": "Ce3S5", "space_group": "Pnma", "share_of_atoms": 0.759, "formation_energy_eV_per_atom": -2.314, "structure_is_by_analogy": true}, {"formula": "CeS3", "space_group": "P2_1/m", "share_of_atoms": 0.241, "formation_energy_eV_per_atom": -1.567, "structure_is_by_analogy": true}], "energy_above_that_mixture_meV_per_atom": 9}, "structure": {"origin_choice": 2, "cell": {"a": 9.043, "c": 16.227}, "sites": [["Ce", "4e", 0.75, 0.25, 0.1129], ["Ce", "8g", 0.0424, 0.1514, 0.3776], ["Ce", "8g", 0.0555, 0.1472, 0.8981], ["S", "2a", 0.25, 0.25, 0.25], ["S", "4e", 0.75, 0.25, 0.4329], ["S", "8g", 0.0302, 0.6989, 0.2514], ["S", "8g", 0.049, 0.1511, 0.0748], ["S", "8g", 0.0539, 0.1484, 0.5622], ["S", "8g", 0.0796, 0.6113, 0.7503]], "relaxed_in": "r²SCAN", "before_relaxation": {"source": "a calculated one from the Materials Project", "space_group": "P4_2/n", "origin_choice": 2, "cell": {"a": 8.93, "c": 15.991}, "sites": [["Ce", "4e", 0.75, 0.25, 0.1132], ["Ce", "8g", 0.0408, 0.1513, 0.378], ["Ce", "8g", 0.0554, 0.1464, 0.8982], ["S", "2a", 0.25, 0.25, 0.25], ["S", "4e", 0.75, 0.25, 0.4327], ["S", "8g", 0.0284, 0.6942, 0.2508], ["S", "8g", 0.0487, 0.1516, 0.0755], ["S", "8g", 0.0536, 0.148, 0.5628], ["S", "8g", 0.0774, 0.6136, 0.7501]]}}, "notes_on_the_results": {"notes": ["The states at the Fermi level are averaged over about 0.1 eV. Its bands overlap so little that this average may be what gives it most of them, so they and the Sommerfeld coefficient are only rough.", "Through their 9 S, Ce1 and Ce2 each share faces with 4 Ce, edges with 8 Ce, and corners with 4 Ce. Through its 8 S, Ce3 shares faces with 3 Ce, edges with 7 Ce, and corners with 6 Ce.", "Started from a learned potential's guess instead, DFT ends with 36 of the 58 atoms over 0.15 Å from the places that are given, by up to 0.72 Å for S, in a cell that is strained by up to 4%, and with other spins. That is 2774 meV higher for all 58 atoms together, or 48 meV per atom.", "The relaxed crystal is itself among the listed phases, one from the Materials Project, and the Materials Project or the COD lists a sample in its space group.", "The magnetic order is undecided, since the lowest states are too close to rank with confidence.", "Any gap is under 0.05 eV, as the valence and conduction bands touch or nearly do.", "Its bands, in r²SCAN, touch or overlap only slightly, and that functional can close a real gap."]}, "run_times": {"relaxation_and_ground_state": ["The learned potential PET-MAD, first guess at the structure, which DFT may not use (58 atoms): 22 s on 4 vCPUs (AMD EPYC).", "r²SCAN single point, 81 runs: from 13 s (58 atoms, 36 k-points, light settings) to 40 min (116 atoms, 32 k-points, spin-polarised) on 16 vCPUs, summing to 7.0 h.", "r²SCAN relaxation (58 atoms, 36 k-points, spin-polarised, 13 steps): 48 min on 16 vCPUs (AMD EPYC).", "r²SCAN relaxation, 3 runs (58 atoms, spin-polarised): from 40 min (36 k-points, 2 steps) to 3.1 h (64 k-points, 4 steps) on 32 vCPUs, summing to 5.2 h.", "r²SCAN single point, 16 runs (58 atoms, spin-polarised): from 10 min to 86 min (both of those: 36 k-points, light settings) on 16 vCPUs, summing to 9.6 h.", "r²SCAN single point, 27 runs (58 atoms, spin-polarised): from 18 min (36 k-points, light settings) to 4.0 h (64 k-points) on 32 vCPUs, summing to 50 h.", "r²SCAN relaxation, with its SCF unconverged, 5 runs (58 atoms, spin-polarised): from 9.2 min (36 k-points) to 6.0 h (64 k-points) on 16 vCPUs, summing to 12 h.", "r²SCAN single point, with its SCF unconverged, 29 runs (58 atoms, spin-polarised): from 9.8 min (36 k-points, light settings) to 3.0 h (64 k-points) on 16 vCPUs, summing to 21 h.", "r²SCAN relaxation, out of memory (58 atoms, 64 k-points, spin-polarised): 9 s on 32 vCPUs (Intel Xeon).", "r²SCAN single point, out of memory (58 atoms, 64 k-points, spin-polarised): 4 s on 32 vCPUs (Intel Xeon).", "r²SCAN single point with band energies, with its SCF unconverged, 2 runs (58 atoms, 64 k-points, spin-polarised): 13 min (bands at 50 k-points) and 13 min (bands at 3 k-points) on 16 vCPUs (AMD EPYC).", "r²SCAN single point with band energies, 2 runs (58 atoms, 64 k-points, spin-polarised): 55 min (bands at 50 k-points) and 63 min (bands at 3 k-points) on 32 vCPUs (Intel Xeon).", "Together these used 2652 vCPU-hours."]}}